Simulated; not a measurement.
{"material": "Pd₂Ga on 4H-SiC(000-1)", "family": "contacts to silicon carbide", "design": {"semiconductor": "4H-SiC", "face": "(000-1)", "contact": "Pd2Ga"}, "name": "Pd₂Ga on 4H-SiC(000-1)", "semiconductor": "4H-SiC", "semiconductor_face": "(000-1)", "contact": "Pd2Ga", "contact_structure": "relaxed from COD 8102983", "contact_space_group": "Pnma", "spin": "none, so any magnetic order is left out", "terminating_element": null, "segregated_element": null, "method": "Periodic cells of alternating semiconductor and contact, each with two interfaces and its own orientation of the contact, which takes the strain. The learned potential PET-MAD chose each cell's endings and arrangement. Our DFT code then relaxed all but the semiconductor's middle in r²SCAN (PAW, 480 eV). A barrier joins r²SCAN's Fermi level to the bulk's HSE06 band edges through the electrostatic potential in that middle, with spin–orbit coupling in the valence edge. It is the named face's, and the interface energy is the mean of that face's and the opposite one's. The interface energy is against the bulk semiconductor and the strained contact, whose strain energy is the learned potential's, at the chemical potentials given, which are in the middle of any range that is left free, and against the pure element for any added atoms. That with no reservoir has each cell at the potentials that favour it least, of those that the two crystals allow. A relaxation has settled once its forces are under 0.12 eV/Å and the next step promises under 0.03 eV, or once they are under 0.35 eV/Å and two steps have gained under 0.03 eV.", "check_against_measurements": {"summary": "This method failed its comparison with measurements on such contacts. Against 8 published barriers of cleanly laid or reacted contacts on bare 6H-SiC, it was 0.39 eV off (root mean square), and 0.18 eV too high on average. Seven more, on oxygen-covered 3C-SiC, were 0.71 eV too low. Over all 15, the difference between two contacts was 0.51 eV off, which is worse than the 0.41 eV of predicting none, and had the right sign in only 12 of 23 pairs that differ by 0.2 eV or more. Most compounds, and interface energies, are unchecked. The calculated gaps are 0.11 to 0.14 eV under the measured ones in Hara's thesis (Kyoto University). So these values are this method's, and aren't known to be a real contact's.", "properties": {}}, "notes": ["on this polar face the barrier is rough, as the potential's slope in the semiconductor's middle is followed in a straight line to the face", "every interface is clean and at 0 K; the search lets the outer 3 to 4 Å of each crystal mix, which for a reactive metal can take up most or all of the contact, as that may be only 11 Å thick", "the search is short and can miss the lowest arrangement, and the barriers have no image lowering or band bending", "the k-mesh is shifted to leave out the zone's centre, so states at a band's very edge aren't sampled; a negative barrier means that the Fermi level lies in the band, and its size is rough", "VASP supplied the band edges' small steps from the k-mesh to the true extrema, and the spin–orbit shift", "the search could add or remove outer atoms, so the element that meets the contact needn't be the one that usually ends this face"], "electron_barrier_eV": 1.3, "hole_barrier_eV": 1.84, "hse06_band_gap_eV": 3.14, "interface_energy_J_per_m2": 1.5, "interface_energy_with_no_reservoir_J_per_m2": 2.23, "values_are": "means over the cells", "cells_without_a_result": 0, "barrier_standard_error_eV": 0.19, "barrier_standard_error_is": "from the 0.27 eV by which such a contact's cells usually scatter", "chemical_potentials_against_the_elements_eV": {"Si": -0.36, "C": -0.36, "Pd": -0.49, "Ga": -0.98}, "cells": [{"contact_face": "(001)", "contact_strains_percent": [1.2, -3.9], "area_angstrom2": 65.5, "formula": "C72Ga18Pd43Si81", "electron_barrier_eV": 1.34, "hole_barrier_eV": 1.8, "interface_energy_J_per_m2": 1.49, "rough_electron_barrier_at_the_opposite_face_eV": 1.58, "k_mesh": [6, 2, 1], "largest_force_eV_per_angstrom": 0.084, "relaxation_settled": true, "thickest_mixed_layer_angstrom": 0.3, "contact_atoms": 61, "contact_atoms_over_3.6_angstrom_from_the_semiconductors": 38, "structure_from_the_learned_potential": {"lattice_angstrom": [[4.614, 2.664, 0.0], [-6.152, 10.655, 0.0], [1.233, -6.395, 38.792]], "species": ["Ga", "Ga", "Ga", "Pd", "Pd", "Pd", "Pd", "Pd", "Pd", "Ga", "Ga", "Ga", "Pd", "Pd", "Si", "Pd", "Pd", "Pd", "Si", "Si", "Si", "Si", "Si", "Si", "Si", "Si", "C", "C", "C", "C", "C", "C", "C", "C", "Si", "Si", "Si", "Si", "Si", "Si", "Si", "Si", "C", "C", "C", "C", "C", "C", "C", "C", "Si", "Si", "Si", "Si", "Si", "Si", "Si", "Si", "C", "C", "C", "C", "C", "C", "C", "C", "Si", "Si", "Si", "Si", "Si", "Si", "Si", "Si", "C", "C", "C", "C", "C", "C", "C", "C", "Si", "Si", "Si", "Si", "Si", "Si", "Si", "Si", "C", "C", "C", "C", "C", "C", "C", "C", "Si", "Si", "Si", "Si", "Si", "Si", "Si", "Si", "C", "C", "C", "C", "C", "C", "C", "C", "Si", "Si", "Si", "Si", "Si", "Si", "Si", "Si", "C", "C", "C", "C", "C", "C", "C", "C", "Si", "Si", "Si", "Si", "Si", "Si", "Si", "Si", "C", "C", "C", "C", "C", "C", "C", "C", "Si", "Si", "Si", "Si", "Si", "Si", "Si", "Si", "C", "C", "C", "C", "C", "C", "C", "C", "Si", "Si", "Si", "Si", "Si", "Si", "Si", "Si", "Pd", "Pd", "Pd", "Pd", "Pd", "Pd", "Pd", "Pd", "Ga", "Ga", "Ga", "Pd", "Pd", "Pd", "Pd", "Pd", "Pd", "Ga", "Ga", "Ga", "Pd", "Pd", "Pd", "Pd", "Pd", "Pd", "Ga", "Ga", "Ga", "Pd", "Pd", "Pd", "Pd", "Pd", "Pd", "Ga", "Ga", "Ga", "Pd", "Pd", "Pd", "Pd", "Pd", "Pd"], "cartesian_positions_angstrom": [[1.13, 5.353, -15.379], [-0.95, 8.956, -15.378], [-2.971, 12.489, -15.352], [-1.317, 3.959, -15.079], [-3.382, 7.531, -15.077], [-5.399, 11.087, -14.846], [0.699, 7.506, -14.082], [-1.423, 11.084, -13.824], [2.733, 3.879, -13.833], [-1.711, 6.114, -13.614], [0.257, 2.642, -13.466], [-3.731, 9.56, -13.467], [0.357, 5.05, -12.759], [-1.599, 8.438, -12.758], [-1.701, 13.228, -12.668], [-3.835, 11.995, -12.53], [0.692, 9.711, -12.403], [2.608, 6.393, -12.404], [0.01, 5.307, -10.44], [-1.552, 8.015, -10.438], [-3.067, 5.336, -10.462], [-3.105, 10.719, -10.43], [1.577, 2.611, -10.429], [-6.132, 10.67, -10.348], [-4.593, 7.967, -10.37], [-1.55, 2.698, -10.37], [-1.531, 6.222, -9.821], [-3.082, 8.924, -9.79], [0.033, 3.528, -9.789], [3.072, 3.568, -9.788], [-1.528, 11.535, -9.788], [1.516, 6.229, -9.746], [-0.002, 8.857, -9.744], [-4.621, 11.541, -9.686], [-1.537, 6.218, -7.905], [-3.076, 8.894, -7.882], [0.013, 3.547, -7.881], [3.073, 3.56, -7.875], [-1.533, 11.539, -7.875], [0.003, 8.87, -7.86], [1.53, 6.226, -7.861], [-4.611, 11.546, -7.825], [-1.531, 4.444, -7.272], [-3.071, 7.109, -7.271], [-1.536, 9.769, -7.254], [1.539, 4.444, -7.254], [-0.008, 7.1, -7.247], [-3.067, 12.437, -7.249], [-0.005, 1.78, -7.242], [-4.614, 9.763, -7.242], [-3.071, 12.436, -5.348], [-0.003, 1.78, -5.347], [-1.538, 9.769, -5.354], [-4.613, 9.764, -5.347], [-0.003, 7.103, -5.352], [-3.072, 7.106, -5.363], [1.537, 4.442, -5.354], [-1.535, 4.445, -5.363], [-1.538, 11.543, -4.72], [1.539, 0.889, -4.724], [0.002, 8.881, -4.726], [-3.073, 8.878, -4.722], [1.541, 6.218, -4.726], [-1.539, 6.216, -4.724], [3.075, 3.555, -4.72], [-0.001, 3.556, -4.723], [-1.538, 11.543, -2.832], [1.538, 0.888, -2.832], [0.0, 8.879, -2.832], [-3.076, 8.879, -2.832], [1.538, 6.215, -2.832], [-1.538, 6.215, -2.832], [3.076, 3.552, -2.832], [0.0, 3.552, -2.832], [0.0, 10.655, -2.209], [-3.076, 10.655, -2.209], [-3.076, 5.327, -2.209], [-1.538, 7.991, -2.209], [-1.538, 2.664, -2.209], [0.0, 5.327, -2.209], [0.0, 0.0, -2.209], [1.538, 2.664, -2.209], [0.0, 10.655, -0.315], [-3.076, 10.655, -0.315], [-3.076, 5.327, -0.315], [-1.538, 7.991, -0.315], [-1.538, 2.664, -0.315], [0.0, 5.327, -0.315], [0.0, 0.0, -0.315], [1.538, 2.664, -0.315], [-1.538, 11.543, 0.315], [1.538, 0.888, 0.315], [0.0, 8.879, 0.315], [-3.076, 8.879, 0.315], [1.538, 6.215, 0.315], [-1.538, 6.215, 0.315], [3.076, 3.552, 0.315], [0.0, 3.552, 0.315], [-1.538, 11.543, 2.203], [1.538, 0.888, 2.203], [0.0, 8.879, 2.203], [-3.076, 8.879, 2.203], [1.538, 6.215, 2.203], [-1.538, 6.215, 2.203], [3.076, 3.552, 2.203], [0.0, 3.552, 2.203], [-3.076, 12.431, 2.826], [0.0, 1.776, 2.826], [-1.538, 9.767, 2.826], [-4.614, 9.767, 2.826], [0.0, 7.103, 2.826], [-3.076, 7.103, 2.826], [1.538, 4.44, 2.826], [-1.538, 4.44, 2.826], [-3.072, 12.432, 4.717], [0.002, 1.777, 4.718], [-1.537, 9.764, 4.719], [-4.611, 9.767, 4.718], [-0.002, 7.102, 4.724], [-3.077, 7.101, 4.722], [1.536, 4.441, 4.719], [-1.54, 4.439, 4.722], [-1.535, 11.539, 5.348], [1.543, 0.89, 5.348], [-0.001, 8.876, 5.36], [-3.076, 8.877, 5.356], [1.536, 6.214, 5.36], [-1.54, 6.213, 5.362], [3.075, 3.555, 5.348], [-0.001, 3.551, 5.356], [3.075, 3.555, 7.228], [-1.533, 11.536, 7.228], [1.545, 0.89, 7.229], [-3.077, 8.876, 7.24], [-0.002, 3.548, 7.24], [-0.003, 8.874, 7.248], [1.534, 6.212, 7.248], [-1.543, 6.21, 7.25], [0.002, -0.002, 7.829], [1.541, 2.668, 7.866], [-3.068, 10.652, 7.866], [-0.004, 5.317, 7.879], [-4.612, 7.986, 7.878], [-1.546, 7.989, 7.88], [-1.54, 2.664, 7.879], [1.533, 7.986, 7.885], [0.01, 0.002, 9.698], [1.554, 2.663, 9.759], [-3.066, 10.665, 9.759], [-0.004, 5.31, 9.772], [-1.551, 7.99, 9.773], [-0.005, 10.651, 9.775], [3.072, 5.319, 9.776], [1.535, 7.986, 9.783], [-4.61, 11.542, 10.335], [-1.534, 11.562, 10.378], [3.098, 3.538, 10.378], [-1.537, 6.212, 10.393], [-0.016, 8.873, 10.405], [1.528, 6.2, 10.405], [-3.088, 8.89, 10.422], [0.005, 3.529, 10.421], [-4.819, 11.419, 12.21], [-1.32, 11.859, 12.249], [3.46, 3.575, 12.251], [-1.224, 6.394, 12.261], [1.228, 6.321, 12.274], [-0.06, 8.552, 12.275], [-3.374, 9.064, 12.289], [0.011, 3.195, 12.289], [-2.797, 5.483, 13.625], [-2.957, 10.945, 13.644], [1.847, 2.614, 13.644], [2.8, 5.354, 13.712], [-0.108, 10.398, 13.712], [-1.876, 8.205, 13.906], [0.018, 4.921, 13.907], [0.203, 0.115, 14.62], [-3.864, 9.486, 15.62], [0.133, 2.561, 15.62], [-1.704, 6.116, 15.732], [0.499, 7.389, 15.875], [-1.561, 10.893, 16.0], [2.504, 3.852, 16.0], [1.932, 1.113, 16.796], [-2.105, 8.276, 16.934], [-0.035, 4.69, 16.933], [0.11, 9.488, 17.247], [2.122, 6.002, 17.247], [4.132, 2.383, 17.252], [-2.44, 5.692, 18.132], [-4.503, 9.227, 18.12], [-0.41, 2.136, 18.12], [-0.135, 7.021, 18.687], [-2.215, 10.578, 18.706], [1.904, 3.442, 18.707], [-2.243, 8.168, 19.538], [1.814, 1.043, 19.453], [-0.196, 4.622, 19.538], [0.168, 9.552, 19.862], [4.27, 2.461, 19.841], [2.209, 6.017, 19.861], [-1.88, 6.013, 20.885], [-3.928, 9.554, 20.879], [0.164, 2.47, 20.879], [0.542, 7.411, 21.236], [-1.501, 10.947, 21.172], [2.582, 3.875, 21.173], [-1.569, 8.537, 22.077], [2.538, 1.46, 21.968], [0.461, 5.021, 22.079], [-3.875, 7.192, 22.702], [0.226, 0.128, 22.634], [-1.856, 3.695, 22.702]]}, "structure_relaxed_in_r2scan": {"lattice_angstrom": [[4.614, 2.664, 0.0], [-6.152, 10.655, 0.0], [1.229, -6.397, 38.795]], "species": ["Ga", "Ga", "Ga", "Pd", "Pd", "Pd", "Pd", "Pd", "Pd", "Ga", "Ga", "Ga", "Pd", "Pd", "Si", "Pd", "Pd", "Pd", "Si", "Si", "Si", "Si", "Si", "Si", "Si", "Si", "C", "C", "C", "C", "C", "C", "C", "C", "Si", "Si", "Si", "Si", "Si", "Si", "Si", "Si", "C", "C", "C", "C", "C", "C", "C", "C", "Si", "Si", "Si", "Si", "Si", "Si", "Si", "Si", "C", "C", "C", "C", "C", "C", "C", "C", "Si", "Si", "Si", "Si", "Si", "Si", "Si", "Si", "C", "C", "C", "C", "C", "C", "C", "C", "Si", "Si", "Si", "Si", "Si", "Si", "Si", "Si", "C", "C", "C", "C", "C", "C", "C", "C", "Si", "Si", "Si", "Si", "Si", "Si", "Si", "Si", "C", "C", "C", "C", "C", "C", "C", "C", "Si", "Si", "Si", "Si", "Si", "Si", "Si", "Si", "C", "C", "C", "C", "C", "C", "C", "C", "Si", "Si", "Si", "Si", "Si", "Si", "Si", "Si", "C", "C", "C", "C", "C", "C", "C", "C", "Si", "Si", "Si", "Si", "Si", "Si", "Si", "Si", "C", "C", "C", "C", "C", "C", "C", "C", "Si", "Si", "Si", "Si", "Si", "Si", "Si", "Si", "Pd", "Pd", "Pd", "Pd", "Pd", "Pd", "Pd", "Pd", "Ga", "Ga", "Ga", "Pd", "Pd", "Pd", "Pd", "Pd", "Pd", "Ga", "Ga", "Ga", "Pd", "Pd", "Pd", "Pd", "Pd", "Pd", "Ga", "Ga", "Ga", "Pd", "Pd", "Pd", "Pd", "Pd", "Pd", "Ga", "Ga", "Ga", "Pd", "Pd", "Pd", "Pd", "Pd", "Pd"], "cartesian_positions_angstrom": [[1.163, 5.355, -15.387], [-0.931, 8.984, -15.386], [-2.932, 12.512, -15.363], [-1.295, 3.954, -15.069], [-3.374, 7.555, -15.067], [-5.409, 11.083, -14.816], [0.722, 7.519, -14.07], [-1.386, 11.096, -13.804], [2.764, 3.904, -13.806], [-1.717, 6.111, -13.635], [0.288, 2.64, -13.434], [-3.72, 9.584, -13.435], [0.349, 5.055, -12.798], [-1.599, 8.429, -12.798], [-1.693, 13.229, -12.643], [-3.82, 12.0, -12.536], [0.686, 9.707, -12.384], [2.6, 6.391, -12.386], [0.002, 5.292, -10.468], [-1.568, 8.012, -10.468], [-3.077, 5.328, -10.462], [-3.129, 10.732, -10.43], [1.577, 2.581, -10.429], [-6.141, 10.662, -10.335], [-4.605, 7.975, -10.364], [-1.548, 2.681, -10.365], [-1.535, 6.218, -9.828], [-3.09, 8.928, -9.793], [0.035, 3.517, -9.793], [3.063, 3.556, -9.779], [-1.542, 11.531, -9.779], [1.507, 6.218, -9.756], [-0.014, 8.853, -9.754], [-4.64, 11.529, -9.657], [-1.536, 6.218, -7.918], [-3.079, 8.898, -7.888], [0.014, 3.54, -7.888], [3.066, 3.556, -7.875], [-1.539, 11.534, -7.875], [0.0, 8.87, -7.87], [1.529, 6.222, -7.871], [-4.625, 11.537, -7.818], [-1.532, 4.442, -7.271], [-3.072, 7.109, -7.271], [-1.537, 9.764, -7.246], [1.535, 4.443, -7.246], [-0.007, 7.1, -7.246], [-3.074, 12.432, -7.241], [-0.013, 1.778, -7.228], [-4.618, 9.756, -7.228], [-3.072, 12.434, -5.349], [-0.006, 1.779, -5.345], [-1.539, 9.766, -5.353], [-4.614, 9.76, -5.345], [-0.004, 7.101, -5.355], [-3.073, 7.104, -5.366], [1.536, 4.44, -5.353], [-1.536, 4.442, -5.366], [-1.54, 11.541, -4.714], [1.537, 0.888, -4.718], [0.002, 8.88, -4.724], [-3.074, 8.876, -4.718], [1.539, 6.218, -4.724], [-1.54, 6.215, -4.724], [3.073, 3.552, -4.714], [-0.002, 3.555, -4.718], [-1.538, 11.543, -2.832], [1.538, 0.888, -2.832], [0.0, 8.879, -2.832], [-3.076, 8.879, -2.832], [1.538, 6.215, -2.832], [-1.538, 6.215, -2.832], [3.076, 3.552, -2.832], [0.0, 3.552, -2.832], [0.0, 10.655, -2.209], [-3.076, 10.655, -2.209], [-3.076, 5.327, -2.209], [-1.538, 7.991, -2.209], [-1.538, 2.664, -2.209], [0.0, 5.327, -2.209], [0.0, 0.0, -2.209], [1.538, 2.664, -2.209], [0.0, 10.655, -0.315], [-3.076, 10.655, -0.315], [-3.076, 5.327, -0.315], [-1.538, 7.991, -0.315], [-1.538, 2.664, -0.315], [0.0, 5.327, -0.315], [0.0, 0.0, -0.315], [1.538, 2.664, -0.315], [-1.538, 11.543, 0.315], [1.538, 0.888, 0.315], [0.0, 8.879, 0.315], [-3.076, 8.879, 0.315], [1.538, 6.215, 0.315], [-1.538, 6.215, 0.315], [3.076, 3.552, 0.315], [0.0, 3.552, 0.315], [-1.538, 11.543, 2.203], [1.538, 0.888, 2.203], [0.0, 8.879, 2.203], [-3.076, 8.879, 2.203], [1.538, 6.215, 2.203], [-1.538, 6.215, 2.203], [3.076, 3.552, 2.203], [0.0, 3.552, 2.203], [-3.076, 12.431, 2.826], [0.0, 1.776, 2.826], [-1.538, 9.767, 2.826], [-4.614, 9.767, 2.826], [0.0, 7.103, 2.826], [-3.076, 7.103, 2.826], [1.538, 4.44, 2.826], [-1.538, 4.44, 2.826], [-3.074, 12.431, 4.717], [0.0, 1.776, 4.718], [-1.539, 9.764, 4.72], [-4.613, 9.766, 4.719], [-0.003, 7.101, 4.725], [-3.078, 7.101, 4.724], [1.535, 4.44, 4.72], [-1.541, 4.438, 4.724], [-1.536, 11.539, 5.345], [1.541, 0.889, 5.346], [-0.003, 8.876, 5.36], [-3.078, 8.877, 5.354], [1.534, 6.214, 5.36], [-1.541, 6.213, 5.361], [3.074, 3.554, 5.345], [-0.002, 3.55, 5.354], [3.072, 3.555, 7.23], [-1.536, 11.536, 7.23], [1.544, 0.89, 7.231], [-3.079, 8.877, 7.243], [-0.002, 3.548, 7.242], [-0.004, 8.875, 7.252], [1.534, 6.211, 7.252], [-1.543, 6.211, 7.254], [-0.0, -0.002, 7.823], [1.54, 2.666, 7.861], [-3.071, 10.653, 7.861], [-0.004, 5.317, 7.878], [-4.615, 7.988, 7.873], [-1.548, 7.99, 7.878], [-1.539, 2.662, 7.873], [1.534, 7.987, 7.881], [0.005, 0.001, 9.694], [1.549, 2.657, 9.761], [-3.074, 10.665, 9.761], [-0.004, 5.311, 9.776], [-1.552, 7.994, 9.776], [-0.009, 10.654, 9.774], [3.073, 5.318, 9.774], [1.533, 7.986, 9.783], [-4.617, 11.538, 10.332], [-1.541, 11.563, 10.371], [3.093, 3.536, 10.371], [-1.537, 6.214, 10.402], [-0.014, 8.876, 10.4], [1.53, 6.201, 10.4], [-3.094, 8.893, 10.42], [0.005, 3.526, 10.42], [-4.83, 11.414, 12.208], [-1.298, 11.831, 12.24], [3.447, 3.612, 12.24], [-1.226, 6.394, 12.268], [1.234, 6.346, 12.263], [-0.037, 8.547, 12.264], [-3.401, 9.073, 12.284], [0.007, 3.17, 12.284], [-2.8, 5.484, 13.653], [-2.944, 10.957, 13.631], [1.866, 2.622, 13.631], [2.78, 5.38, 13.726], [-0.1, 10.369, 13.726], [-1.871, 8.194, 13.857], [0.011, 4.933, 13.857], [0.207, 0.116, 14.602], [-3.881, 9.497, 15.609], [0.134, 2.54, 15.609], [-1.657, 6.144, 15.716], [0.51, 7.394, 15.894], [-1.584, 10.906, 15.999], [2.504, 3.825, 15.999], [1.935, 1.114, 16.803], [-2.113, 8.282, 16.916], [-0.033, 4.679, 16.915], [0.073, 9.492, 17.268], [2.108, 5.966, 17.268], [4.117, 2.373, 17.267], [-2.433, 5.695, 18.063], [-4.502, 9.24, 18.095], [-0.398, 2.131, 18.095], [-0.134, 7.022, 18.71], [-2.202, 10.568, 18.725], [1.903, 3.458, 18.725], [-2.267, 8.157, 19.52], [1.804, 1.038, 19.458], [-0.217, 4.607, 19.52], [0.184, 9.557, 19.877], [4.27, 2.462, 19.856], [2.22, 6.03, 19.878], [-1.863, 6.024, 20.868], [-3.925, 9.563, 20.885], [0.171, 2.469, 20.885], [0.589, 7.44, 21.271], [-1.477, 10.963, 21.181], [2.608, 3.888, 21.182], [-1.561, 8.546, 22.055], [2.55, 1.468, 21.999], [0.472, 5.025, 22.056], [-3.856, 7.176, 22.762], [0.238, 0.134, 22.661], [-1.862, 3.722, 22.762]]}}, {"contact_face": "(011)", "contact_strains_percent": [5.0, -3.9], "area_angstrom2": 49.2, "formula": "C48Ga16Pd36Si54", "electron_barrier_eV": 1.25, "hole_barrier_eV": 1.88, "interface_energy_J_per_m2": 1.51, "rough_electron_barrier_at_the_opposite_face_eV": 1.3, "k_mesh": [6, 4, 1], "largest_force_eV_per_angstrom": 0.069, "relaxation_settled": true, "thickest_mixed_layer_angstrom": 0.0, "contact_atoms": 52, "contact_atoms_over_3.6_angstrom_from_the_semiconductors": 36, "structure_from_the_learned_potential": {"lattice_angstrom": [[4.614, 2.664, 0.0], [-4.614, 7.991, 0.0], [-2.488, -0.435, 37.804]], "species": ["Pd", "Pd", "Ga", "Ga", "Ga", "Ga", "Pd", "Pd", "Pd", "Pd", "Pd", "Pd", "Si", "Si", "Si", "Si", "Si", "Si", "C", "C", "C", "C", "C", "C", "Si", "Si", "Si", "Si", "Si", "Si", "C", "C", "C", "C", "C", "C", "Si", "Si", "Si", "Si", "Si", "Si", "C", "C", "C", "C", "C", "C", "Si", "Si", "Si", "Si", "Si", "Si", "C", "C", "C", "C", "C", "C", "Si", "Si", "Si", "Si", "Si", "Si", "C", "C", "C", "C", "C", "C", "Si", "Si", "Si", "Si", "Si", "Si", "C", "C", "C", "C", "C", "C", "Si", "Si", "Si", "Si", "Si", "Si", "C", "C", "C", "C", "C", "C", "Si", "Si", "Si", "Si", "Si", "Si", "C", "C", "C", "C", "C", "C", "Si", "Si", "Si", "Si", "Si", "Si", "Pd", "Pd", "Pd", "Pd", "Pd", "Pd", "Ga", "Ga", "Ga", "Ga", "Pd", "Pd", "Pd", "Pd", "Pd", "Pd", "Pd", "Pd", "Ga", "Ga", "Ga", "Ga", "Pd", "Pd", "Pd", "Pd", "Pd", "Pd", "Pd", "Pd", "Ga", "Ga", "Ga", "Ga", "Pd", "Pd", "Pd", "Pd", "Pd", "Pd"], "cartesian_positions_angstrom": [[0.371, 4.582, -14.693], [-1.202, 8.978, -14.711], [-1.534, 2.996, -14.481], [-3.47, 7.151, -14.502], [1.803, 2.613, -13.5], [-0.193, 6.788, -13.48], [4.076, 3.514, -13.168], [-2.116, 5.261, -13.0], [1.759, 5.302, -12.42], [-2.591, 8.229, -12.443], [0.075, 8.902, -12.19], [-0.13, 3.399, -12.15], [-3.025, 5.332, -10.488], [0.008, 0.029, -10.488], [0.017, 5.293, -10.421], [1.497, 2.68, -10.391], [3.047, 5.314, -10.355], [-1.51, 7.999, -10.362], [-1.507, 6.213, -9.803], [3.065, 3.533, -9.801], [1.525, 6.238, -9.77], [0.029, 8.898, -9.767], [1.535, 0.908, -9.782], [-0.02, 3.551, -9.693], [-1.53, 6.215, -7.884], [3.073, 3.544, -7.88], [0.012, 8.887, -7.878], [1.53, 6.227, -7.865], [-3.077, 8.885, -7.87], [-0.006, 3.553, -7.825], [-3.068, 7.108, -7.266], [-0.004, 7.112, -7.258], [1.541, 4.445, -7.254], [-1.535, 9.766, -7.263], [-0.006, 1.769, -7.252], [-1.546, 4.448, -7.246], [-1.536, 9.769, -5.356], [-0.001, 1.772, -5.349], [-0.001, 7.107, -5.354], [-3.072, 7.106, -5.357], [1.542, 4.443, -5.35], [-1.542, 4.446, -5.346], [0.002, 8.882, -4.728], [1.54, 0.89, -4.727], [1.536, 6.218, -4.724], [-1.538, 6.22, -4.724], [3.075, 3.551, -4.724], [0.0, 3.552, -4.728], [0.0, 8.879, -2.832], [1.538, 0.888, -2.832], [1.538, 6.215, -2.832], [-1.538, 6.215, -2.832], [3.076, 3.552, -2.832], [0.0, 3.552, -2.832], [-3.076, 5.327, -2.209], [-1.538, 7.991, -2.209], [-1.538, 2.664, -2.209], [0.0, 5.327, -2.209], [0.0, 0.0, -2.209], [1.538, 2.664, -2.209], [-3.076, 5.327, -0.315], [-1.538, 7.991, -0.315], [-1.538, 2.664, -0.315], [0.0, 5.327, -0.315], [0.0, 0.0, -0.315], [1.538, 2.664, -0.315], [0.0, 8.879, 0.315], [1.538, 0.888, 0.315], [1.538, 6.215, 0.315], [-1.538, 6.215, 0.315], [3.076, 3.552, 0.315], [0.0, 3.552, 0.315], [0.0, 8.879, 2.203], [1.538, 0.888, 2.203], [1.538, 6.215, 2.203], [-1.538, 6.215, 2.203], [3.076, 3.552, 2.203], [0.0, 3.552, 2.203], [-1.538, 9.767, 2.826], [0.0, 1.776, 2.826], [0.0, 7.103, 2.826], [-3.076, 7.103, 2.826], [1.538, 4.44, 2.826], [-1.538, 4.44, 2.826], [-1.538, 9.771, 4.713], [0.0, 1.773, 4.722], [0.001, 7.101, 4.713], [-3.069, 7.107, 4.716], [1.536, 4.437, 4.725], [-1.54, 4.439, 4.721], [0.001, 8.881, 5.326], [1.544, 0.893, 5.362], [1.536, 6.214, 5.359], [-1.533, 6.216, 5.36], [3.076, 3.55, 5.366], [-0.006, 3.546, 5.363], [0.002, 8.88, 7.191], [1.529, 6.213, 7.246], [-0.014, 3.54, 7.251], [-3.065, 8.882, 7.256], [-1.538, 6.213, 7.253], [3.077, 3.547, 7.259], [1.528, 7.992, 7.843], [-4.6, 7.985, 7.851], [-0.009, 5.314, 7.871], [-1.521, 7.994, 7.863], [1.528, 2.664, 7.884], [3.061, 5.324, 7.9], [1.31, 8.288, 9.7], [-4.325, 7.713, 9.707], [0.228, 5.131, 9.738], [1.515, 2.99, 9.756], [-1.281, 8.056, 9.75], [2.723, 5.15, 9.765], [-1.417, 6.081, 11.124], [1.703, 1.123, 11.141], [3.457, 3.331, 11.217], [1.358, 6.583, 11.311], [-0.382, 3.381, 11.348], [-3.724, 6.847, 12.504], [-1.062, 7.981, 12.75], [1.626, 4.22, 12.737], [0.357, 1.222, 13.491], [-2.377, 4.876, 13.548], [-0.037, 5.821, 13.705], [2.95, 2.231, 13.738], [2.712, 5.243, 14.7], [-2.39, 7.602, 14.848], [0.257, 8.363, 15.034], [0.688, 3.305, 14.98], [-0.118, 0.639, 15.966], [-1.622, 5.055, 15.987], [0.728, 6.018, 16.161], [2.502, 1.74, 16.203], [-0.578, 2.927, 17.151], [-3.391, 6.638, 17.172], [-1.039, 7.592, 17.359], [2.019, 4.065, 17.333], [1.664, 6.937, 18.334], [1.229, 1.361, 18.339], [-0.756, 10.135, 18.541], [-0.32, 5.039, 18.553], [-1.094, 2.367, 19.593], [-2.644, 6.789, 19.604], [-0.291, 7.776, 19.779], [1.501, 3.481, 19.766], [-1.562, 4.693, 20.715], [0.183, 0.373, 20.703], [-2.059, 9.345, 20.881], [1.015, 5.796, 20.887], [0.665, 8.666, 21.954], [0.235, 3.117, 21.947], [2.856, 3.869, 22.184], [-1.295, 6.788, 22.214]]}, "structure_relaxed_in_r2scan": {"lattice_angstrom": [[4.614, 2.664, 0.0], [-4.614, 7.991, 0.0], [-2.498, -0.444, 37.819]], "species": ["Pd", "Pd", "Ga", "Ga", "Ga", "Ga", "Pd", "Pd", "Pd", "Pd", "Pd", "Pd", "Si", "Si", "Si", "Si", "Si", "Si", "C", "C", "C", "C", "C", "C", "Si", "Si", "Si", "Si", "Si", "Si", "C", "C", "C", "C", "C", "C", "Si", "Si", "Si", "Si", "Si", "Si", "C", "C", "C", "C", "C", "C", "Si", "Si", "Si", "Si", "Si", "Si", "C", "C", "C", "C", "C", "C", "Si", "Si", "Si", "Si", "Si", "Si", "C", "C", "C", "C", "C", "C", "Si", "Si", "Si", "Si", "Si", "Si", "C", "C", "C", "C", "C", "C", "Si", "Si", "Si", "Si", "Si", "Si", "C", "C", "C", "C", "C", "C", "Si", "Si", "Si", "Si", "Si", "Si", "C", "C", "C", "C", "C", "C", "Si", "Si", "Si", "Si", "Si", "Si", "Pd", "Pd", "Pd", "Pd", "Pd", "Pd", "Ga", "Ga", "Ga", "Ga", "Pd", "Pd", "Pd", "Pd", "Pd", "Pd", "Pd", "Pd", "Ga", "Ga", "Ga", "Ga", "Pd", "Pd", "Pd", "Pd", "Pd", "Pd", "Pd", "Pd", "Ga", "Ga", "Ga", "Ga", "Pd", "Pd", "Pd", "Pd", "Pd", "Pd"], "cartesian_positions_angstrom": [[0.372, 4.574, -14.7], [-1.189, 8.975, -14.74], [-1.496, 2.981, -14.476], [-3.491, 7.127, -14.522], [1.84, 2.588, -13.477], [-0.198, 6.777, -13.476], [4.109, 3.485, -13.084], [-2.087, 5.23, -13.012], [1.774, 5.277, -12.44], [-2.503, 8.148, -12.501], [0.116, 8.889, -12.209], [-0.095, 3.368, -12.134], [-3.012, 5.336, -10.496], [-0.002, 0.045, -10.509], [0.03, 5.317, -10.413], [1.5, 2.681, -10.367], [3.026, 5.305, -10.371], [-1.526, 8.005, -10.367], [-1.503, 6.223, -9.789], [3.061, 3.535, -9.778], [1.531, 6.25, -9.748], [0.024, 8.901, -9.782], [1.522, 0.91, -9.772], [-0.029, 3.557, -9.709], [-1.528, 6.218, -7.887], [3.071, 3.541, -7.878], [0.009, 8.885, -7.892], [1.529, 6.229, -7.863], [-3.082, 8.884, -7.873], [-0.015, 3.553, -7.837], [-3.071, 7.106, -7.262], [-0.004, 7.113, -7.247], [1.535, 4.442, -7.25], [-1.536, 9.762, -7.255], [-0.009, 1.771, -7.243], [-1.545, 4.449, -7.236], [-1.537, 9.765, -5.357], [-0.004, 1.772, -5.349], [-0.003, 7.108, -5.354], [-3.076, 7.104, -5.359], [1.537, 4.441, -5.352], [-1.542, 4.445, -5.346], [0.001, 8.882, -4.722], [1.538, 0.888, -4.724], [1.535, 6.217, -4.72], [-1.54, 6.219, -4.72], [3.073, 3.55, -4.721], [-0.002, 3.552, -4.722], [0.0, 8.879, -2.832], [1.538, 0.888, -2.832], [1.538, 6.215, -2.832], [-1.538, 6.215, -2.832], [3.076, 3.552, -2.832], [0.0, 3.552, -2.832], [-3.076, 5.327, -2.209], [-1.538, 7.991, -2.209], [-1.538, 2.664, -2.209], [0.0, 5.327, -2.209], [0.0, 0.0, -2.209], [1.538, 2.664, -2.209], [-3.076, 5.327, -0.315], [-1.538, 7.991, -0.315], [-1.538, 2.664, -0.315], [0.0, 5.327, -0.315], [0.0, 0.0, -0.315], [1.538, 2.664, -0.315], [0.0, 8.879, 0.315], [1.538, 0.888, 0.315], [1.538, 6.215, 0.315], [-1.538, 6.215, 0.315], [3.076, 3.552, 0.315], [0.0, 3.552, 0.315], [0.0, 8.879, 2.203], [1.538, 0.888, 2.203], [1.538, 6.215, 2.203], [-1.538, 6.215, 2.203], [3.076, 3.552, 2.203], [0.0, 3.552, 2.203], [-1.538, 9.767, 2.826], [0.0, 1.776, 2.826], [0.0, 7.103, 2.826], [-3.076, 7.103, 2.826], [1.538, 4.44, 2.826], [-1.538, 4.44, 2.826], [-1.538, 9.775, 4.715], [0.0, 1.778, 4.721], [0.001, 7.104, 4.715], [-3.07, 7.11, 4.718], [1.537, 4.441, 4.724], [-1.538, 4.442, 4.721], [0.001, 8.885, 5.328], [1.543, 0.898, 5.354], [1.538, 6.219, 5.352], [-1.534, 6.219, 5.356], [3.078, 3.556, 5.361], [-0.004, 3.551, 5.358], [0.009, 8.889, 7.197], [1.534, 6.222, 7.24], [-0.008, 3.55, 7.249], [-3.067, 8.896, 7.247], [-1.534, 6.216, 7.25], [3.082, 3.561, 7.256], [1.53, 7.999, 7.842], [-4.596, 7.996, 7.849], [0.0, 5.324, 7.864], [-1.523, 8.002, 7.851], [1.537, 2.677, 7.879], [3.062, 5.336, 7.892], [1.359, 8.324, 9.696], [-4.287, 7.753, 9.703], [0.254, 5.137, 9.727], [1.537, 3.008, 9.75], [-1.445, 8.014, 9.741], [2.731, 5.154, 9.764], [-1.385, 6.08, 11.124], [1.682, 1.177, 11.187], [3.483, 3.349, 11.213], [1.36, 6.614, 11.286], [-0.37, 3.412, 11.319], [-3.713, 6.814, 12.516], [-1.055, 7.981, 12.762], [1.625, 4.198, 12.747], [0.359, 1.152, 13.532], [-2.367, 4.851, 13.557], [-0.041, 5.792, 13.697], [2.967, 2.235, 13.747], [2.678, 5.224, 14.711], [-2.385, 7.606, 14.851], [0.279, 8.323, 15.049], [0.675, 3.246, 14.984], [-0.127, 0.606, 15.989], [-1.619, 5.037, 16.0], [0.702, 5.999, 16.173], [2.5, 1.734, 16.206], [-0.602, 2.902, 17.161], [-3.371, 6.619, 17.177], [-1.05, 7.58, 17.373], [2.013, 4.049, 17.334], [1.641, 6.924, 18.35], [1.234, 1.373, 18.345], [-0.734, 10.121, 18.552], [-0.332, 5.007, 18.566], [-1.115, 2.327, 19.605], [-2.627, 6.776, 19.612], [-0.306, 7.765, 19.79], [1.48, 3.483, 19.772], [-1.576, 4.656, 20.737], [0.19, 0.347, 20.719], [-2.071, 9.34, 20.879], [1.01, 5.776, 20.905], [0.65, 8.643, 21.954], [0.239, 3.11, 21.964], [2.869, 3.848, 22.23], [-1.306, 6.756, 22.241]]}}], "notes_on_the_results": {"notes": ["the search could add or remove atoms at the chemical potentials given, as if from a reservoir, and the interface energy includes what that gained; had the two crystals been their only source, with pure elements left over, the same cells would give 2.23 J/m², or less if those elements reacted in turn"]}, "run_times": ["structure search with the learned potential PET-MAD, 2 runs (154 to 214 atoms): 506 to 855 s each on 16 vCPUs (Intel Xeon).", "r²SCAN relaxation in our DFT code, 2 runs (154 to 214 atoms): 263 to 353 s each on 16 vCPUs (AMD EPYC).", "r²SCAN single point in our DFT code (214 atoms): 639 s on 16 vCPUs (AMD EPYC).", "r²SCAN single point in our DFT code (154 atoms): 225 s on 16 vCPUs (AMD EPYC)."]}